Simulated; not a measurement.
{"formula": "CeYN2", "space_group": "R-3m", "property": "magnetic ground state among collinear orders", "method": {"name": "r²SCAN", "program": "dft", "known_error": "On compounds of Ce, Yb and the actinides in our tests, it told rightly whether a magnet has a net moment or is an antiferromagnet in 29 of 41, and gave moments to 30 of 43 that have no magnetic order. Its competing phases and elements may have used any of our builds. Put on one zero, their energies agreed within 0.13 meV per atom in nine of ten, but about one magnetic run in fifty ended in another state."}, "notes": ["The moments are spins alone, and a site's is that within a sphere whose radius is about 0.4 of its atom's shortest bond.", "r²SCAN leaves the 4f electron of trivalent Ce at the Fermi level, which can make an insulator a metal. A partly filled 4f shell has several states in r²SCAN, and a calculation can end in one that is up to 0.1 eV per atom above the lowest.", "r²SCAN can give a metal moments that are too large, or that the real one lacks, and can choose the wrong order.", "The moment on Ce is the spin alone, without the orbital moment, which opposes the spin and is usually larger."], "caution": "Some of these results are doubtful; see the notes after them.", "values": {"magnetic_order": "antiferromagnetic", "kind_of_order_is_decided_in_this_method": false, "net_moment_μB_per_formula_unit": 0.0, "site_moments_μB": {"Ce": [0.55, -0.55]}, "list_of_orders": [{"order": "parallel spins", "energy_meV_per_magnetic_atom": 0}, {"order": "the ground state's order (spins opposed in none of the Ce–Ce pairs at 3.52 Å, none at 6.10 Å and all at 6.12 Å)", "energy_meV_per_magnetic_atom": 0.8}, {"order": "spins opposed in 1/3 of the Ce–Ce pairs at 3.52 Å, 2/3 at 6.10 Å and 1/6 at 6.12 Å", "energy_meV_per_magnetic_atom": 7.9}, {"order": "spins opposed in 2/3 of the Ce–Ce pairs at 3.52 Å, 2/3 at 6.10 Å and 2/3 at 6.12 Å", "energy_meV_per_magnetic_atom": 14.8}]}, "structure": {"cell": {"a": 3.523, "c": 17.331}, "sites": [["Ce", "3a", 0, 0, 0], ["Y", "3b", 0, 0, 0.5], ["N", "6c", 0, 0, 0.2483]], "relaxed_in": "r²SCAN", "starting_structure": "a calculated one from the Alexandria database"}, "ground_state": {"method": "r²SCAN", "program": "dft", "energy_above_hull_meV_per_atom": 14}, "notes_on_the_results": {"notes": ["By their coarse meshes of k-points, the list's energies can be several meV off.", "The magnetic order is undecided, since the lowest states are too close to rank with confidence. One of them has a net moment of 0.6 μB per formula unit, and the values are for another. Spins are parallel out to 6.10 Å, and opposed in all of the Ce–Ce pairs at 6.12 Å and in none at 7.05 Å. The spins form alternating (001) layers, 5.8 Å apart.", "This is the lowest state found from 12 collinear starts. The list's distances and energies, per Ce, are from rougher runs with fewer k-points, on the structure relaxed from parallel spins. With the full k-points, and relaxed only where that promised a gain, this state lies 2.9 meV per Ce below parallel spins. Relaxing this order promised next to no gain, so its structure is the one to which the parallel start relaxed. The list leaves out further states, from +17.4 up."]}}